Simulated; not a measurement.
{"formula": "Ba2LaTaO6", "space_group": "C2/m", "property": "point defect", "of": {"defect": "Y on Ba's site"}, "method": {"name": "HSE06 supercell at one k-point, with the atoms held where r²SCAN left them after a search in PBEsol, and corrected for its size", "program": "VASP 6.6.1, with our DFT code for the band gap and the permittivities, and pydefect 0.10.1 for the correction"}, "notes": ["Charges from +1 to −1 were calculated, in a supercell of 60 atoms whose images lie 10.5 Å apart. There, at one mean-value k-point, away from Γ, VASP relaxed eleven defect structures with PBEsol, and then, with r²SCAN, the best at each charge that the defect held. A relaxation stops, often at its first step in the second functional, once it is predicted to gain under 4 meV more in the first or 8 meV in the second, and that gain is counted. One that runs out of steps may have up to 50 meV left. The size correction (after Kumagai and Oba) uses a static permittivity of 30 to 48 by axis.", "Only the nearest neighbours are listed, so longer bonds may be left out.", "In such a compound of Ta, HSE06's gap may be too wide as well as too narrow, and the levels' depths err with it.", "The remaining notes are on the crystal's structure and ground state.", "In a wide-gap oxide of Ti, V, Nb, Ta, Mo or W, the gap in r²SCAN is typically 0 to 15% below the measured edge of absorption, by our tests."], "caution": "Some of these results are doubtful; see the notes after them.", "structure": {"cell": {"a": 10.533, "b": 6.094, "c": 6.169, "beta": 125.14}, "sites": [["Ba", "4i", 0.2479, 0, 0.7412], ["La", "2a", 0, 0, 0], ["Ta", "2d", 0, 0.5, 0.5], ["O", "4i", 0.2738, 0, 0.2023], ["O", "8j", 0.0394, 0.269, 0.3145]], "relaxed_in": "r²SCAN", "starting_structure": "a calculated one from the Materials Project"}, "values": {"host_band_gap_eV": 5.1, "stable_charges": [1, 0], "further_charges_may_be_stable": true, "transition_levels": [{"charges": "+1/0", "above_valence_band_eV": null, "below_conduction_band_eV": null}]}, "ground_state": {"method": "r²SCAN", "program": "our DFT code", "energy_above_hull_meV_per_atom": 0, "magnetic_order": "none"}, "notes_on_the_results": {"notes": ["VASP then ran HSE06 on two of the defect's structures and on the perfect cell, with the atoms held. Those are the states that were stable in r²SCAN or might become so, and the hybrid hasn't tested any other charge. The valence-band top is the perfect cell's highest level, moved by r²SCAN's step from its k-point to the true top, and the gap of 5.1 eV is HSE06's by our DFT code. These values leave out spin–orbit coupling, which hardly changes the ground state's gap.", "As the Fermi level rises through the gap, the defect's charge goes from +1 to 0. (+1/0) isn't settled: at a charge of 0, the study in r²SCAN, with self-interaction taken out, traps its electron, and the hybrid binds it less than that study does, and by under 0.6 eV if at all, on a structure from that study. It isn't known whether the defect can turn negative.", "Counting from the valence-band top, the study from r²SCAN's energies, in the same gap, has (+1/0) at 4.65 eV. That study's energy at a charge of 0 isn't plain r²SCAN's, whose self-interaction tends to spread a carrier. The trapped electron's energy is taken from its orbital, as calculated in the same structure without that carrier.", "At a charge of +1, it has 6 O at 2.29 to 3.24 Å, where Ba had 9 O at 2.70 to 3.28 Å (of which 3 O are now 3.33 to 3.52 Å away), and lies 0.3 Å off the site.", "With self-interaction taken out, the study in r²SCAN traps an electron 0.45 eV from the conduction-band bottom, at a charge of 0. Methods can differ by half an eV or more on such a carrier, even on one structure.", "These further numbers aren't settled. A state at a charge of 0 isn't counted, since a carrier is bound less than in r²SCAN with its self-interaction taken out. If it is counted, then by HSE06's own states, at +1 and 0, (+1/0) lies 0.08 eV below the conduction-band bottom.", "No starting structure put a second electron into the first one's distortion, so a state with two may lie lower than any here, which would deepen its level or add one."], "on_the_method": {"known_error": "Twenty donors' levels were 0.13 eV from measured ones on average, but the eight deeper than 0.1 eV were 0.3 off and the worst 1.2."}}, "run_times": {"this_property": ["Our DFT code, r²SCAN single point (10 atoms, 60 k-points): 7 s on 4 vCPUs (AMD EPYC).", "Our DFT code, HSE06 single point with band energies (10 atoms, 3×3×3 k-mesh, bands at 8 k-points): 31 s on 16 vCPUs (AMD EPYC).", "Our DFT code, r²SCAN single point with band energies (10 atoms, 5×5×5 k-mesh, bands at 4 k-points): 15 s on 4 vCPUs (Intel Xeon).", "Our DFT code, r²SCAN DFPT Γ-point phonons, permittivity and Born charges with their ground state (10 atoms, 60 k-points, further k-points of its own for the field's response): 18 s on 16 vCPUs (AMD EPYC).", "pydefect, finite-size charge corrections, 19 runs: 2 to 4 s each on 4 vCPUs, summing to 43 s.", "Its runs, timed or not, include those on the perfect crystal, and the semilocal search for the defect's structures."]}}